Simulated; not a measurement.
{"formula": "CuInSiS4", "space_group": "I-4", "property": "large polarons", "method": {"name": "r²SCAN, by Fröhlich's model and Feynman's solution of it, from the band masses, the Born charges and the vibrations at Γ", "program": "dft", "known_error": "In our tests on six simple semiconductors and halides, the electrons' coupling lay within 20% of the value that follows from measurements in five (listed by Devreese, arXiv:cond-mat/0004497) and was half of it in CuCl (whose measured phonon we took from memory), and holes, edges of d or f bands and compounds of Pb, Bi or Po weren't tested."}, "notes": ["Spin–orbit coupling is left out. Where an edge is made of the levels of In, other than s levels, it can change that carrier's mass severalfold, and the other values change with the mass.", "Masses are in electron masses, at the polar phonons' energy from each band edge, and α is the Fröhlich coupling. The model leaves out short-range forces, which can trap a carrier whatever its α.", "Here k is in the reciprocal vectors of the cell that is given.", "The remaining notes are on the crystal's structure and ground state.", "r²SCAN puts Cu's and Ag's filled d levels too high, so such a compound's gap is typically 0.6 to 1.1 eV too narrow, and can close."], "structure": {"cell": {"a": 5.597, "c": 9.74}, "sites": [["Cu", "2a", 0, 0, 0], ["In", "2b", 0, 0, 0.5], ["Si", "2c", 0, 0.5, 0.25], ["S", "8g", 0.2167, 0.2547, 0.1375]], "relaxed_in": "r²SCAN", "starting_structure": "a calculated one, made by putting other elements into a structure from the Materials Project or the Crystallography Open Database and relaxing it with the learned potential PET-OMat"}, "values": {"electron_frohlich_coupling": 0.585, "electron_polaron_binding_meV": 19, "electron_polaron_mass_m_e": 0.33, "hole_frohlich_coupling": 1.36, "hole_polaron_binding_meV": 45, "hole_polaron_mass_m_e": 2.1, "mean_longitudinal_polar_phonon_meV": 33}, "ground_state": {"method": "r²SCAN", "program": "dft", "energy_above_hull_meV_per_atom": 0, "magnetic_order": "none"}, "notes_on_the_results": {"notes": ["ε∞ is 6.22 and ε₀ is 9.02, and 1/ε∞ − 1/ε₀, as a mean over directions, is 0.0497. The longitudinal polar modes that screen most lie between 11 and 67 meV. One mean stands for them only roughly.", "Electrons, at Γ: the conductivity mass is 0.30, and α uses ⟨√m⟩² = 0.30. Summed over the polar modes, α is 0.59, and with a mean phonon of 33 meV the length √(ħ/2mω) is 19.8 Å. The polaron is bound by 19.4 meV, and its mass is 0.33.", "Holes, at the zone-boundary point k = (0.5, 0.5, 0): the conductivity mass is 1.5, and α uses ⟨√m⟩² = 1.7. Summed over the polar modes, α is 1.36, and with a mean phonon of 32 meV the length √(ħ/2mω) is 8.4 Å. The polaron is bound by 45.0 meV, and its mass is 2.1. With the band's anisotropy, the coupling adds to the polaron's mass, to first order, as α = 1.72 would in a round band. By direction and band, the masses run from about 0.70 to 10 or more, so one mass stands for them only roughly. Another valley at Γ, 0.05 eV further from the gap, is left out.", "Each band within 0.12 eV of an edge is calculated out to 0.4 Å⁻¹ from it, and interpolated smoothly between the calculated directions. The conductivity mass is from the carriers' mean squared speed in those bands, by Boltzmann's weights. Their kT is set to two fifths of the phonons' energy, so that a parabolic band's current would be carried at that energy.", "For the coupling and the range of masses, a band is taken as a parabola in each direction, which understates α and the polaron's mass where it flattens further out. Where it doesn't reach the phonons' energy, the parabola is fitted where it comes nearest to that, and is rough. In the coupling, a split-off band counts by its Boltzmann factor at 300 K, or is left out if it's over 0.04 eV away and flat in some direction. A polaron's mass is the conductivity mass times the factor that Feynman's whole solution gives for the ellipsoid that best fits its band."]}, "run_times": {"this_property": ["r²SCAN DFPT Γ-point phonons, permittivity and Born charges with their ground state (7 atoms, 5×5×5 k-mesh, further k-points of its own for the field's response): 25 s on 16 vCPUs (AMD EPYC).", "r²SCAN single point with band energies, 5 runs (7 atoms, 4×4×4 k-mesh): from 7 s (bands at 15 k-points) to 17 s (bands at 91 k-points) on 4 vCPUs (AMD EPYC), summing to 52 s.", "r²SCAN single point with band energies (7 atoms, 4×4×4 k-mesh, bands at 169 k-points): 54 s on 4 vCPUs (Intel Xeon).", "Together these used 14 vCPU-minutes."]}}